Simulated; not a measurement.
{"formula": "Rb3BAs2", "space_group": "C2/c", "property": "dielectric response", "method": {"name": "r²SCAN perturbation theory for the field, and r²SCAN+rVV10 finite displacements for the vibrations, at 0 K", "program": "dft", "known_error": "In our tests against measurements, in r²SCAN, electronic permittivities of main-group and closed-shell compounds were typically 4% too high (65 crystals), and static ones under 20 were 4% off (85, mostly measured at room temperature)."}, "notes": ["The indices and the reflectance, at normal incidence, hold well below the gap and above the vibrations, and the polarisability is by Clausius and Mossotti's relation. A single permittivity is a mean over directions, and the single index and the reflectance follow from the mean electronic permittivity. The principal indices are listed lowest first, and the birefringence is their spread.", "Tensors have x along a and y in the plane of a and b, and a Born tensor is that of the atom at its site's listed position, with a row for each direction of the field. An element's sites are numbered in the structure's order.", "The listed frequencies are harmonic, at Γ and transverse, with each degenerate set given once. Stability away from Γ wasn't calculated.", "The remaining notes are on the crystal's structure and ground state.", "The gap in r²SCAN+rVV10 is typically 20 to 30% too narrow, by our tests."], "values": {"static_permittivity": 7.83, "electronic_permittivity": 4.25, "ionic_permittivity": 3.58, "refractive_index": 2.06, "principal_refractive_indices": [1.891, 1.897, 2.362], "birefringence": 0.472, "reflectance_below_the_gap": 0.12, "electronic_polarisability_Å3_per_formula_unit": 25.2, "static_permittivity_tensor": [[9.71, 0, -1.34], [0, 6.76, 0], [-1.34, 0, 7.02]], "electronic_permittivity_tensor": [[5.06, 0, -0.87], [0, 3.57, 0], [-0.87, 0, 4.12]], "born_charges_e": [{"site": "Rb1", "mean": 1.19, "tensor": [[1.27, 0, -0.12], [0, 1.08, 0], [-0.09, 0, 1.23]]}, {"site": "Rb2", "mean": 1.03, "tensor": [[0.96, 0.04, 0.12], [0.04, 1.11, 0.06], [0.1, 0.07, 1.02]]}, {"site": "B", "mean": 0.58, "tensor": [[2.39, 0, -2.01], [0, -0.95, 0], [-1.99, 0, 0.31]]}, {"site": "As", "mean": -1.91, "tensor": [[-2.78, -0.1, 0.95], [-0.03, -1.17, -0.01], [0.94, 0.02, -1.78]]}], "infrared_active_frequencies_cm-1": [49, 51, 56, 65, 67, 76, 85, 85, 95, 99, 105, 296, 340, 353, 994], "permittivity_that_each_adds": [0.07, 0.17, 0.27, 0.21, 0.49, 0.13, 0.52, 0.26, 0.78, 0.12, 0.34, 0.0, 0.05, 0.04, 0.12], "other_optical_frequencies_cm-1": [45, 47, 54, 56, 62, 62, 66, 70, 70, 82, 85, 93, 99, 107, 296, 337, 349, 997], "highest_polar_longitudinal_frequency_cm-1": 1025}, "structure": {"cell": {"a": 9.693, "b": 9.356, "c": 9.621, "beta": 111.25}, "sites": [["Rb", "4e", 0, 0.1502, 0.25], ["Rb", "8f", 0.2058, 0.447, 0.9833], ["B", "4e", 0, 0.7833, 0.25], ["As", "8f", 0.126, 0.2201, 0.6421]], "relaxed_in": "r²SCAN+rVV10", "starting_structure": "a calculated one from the Materials Project"}, "ground_state": {"method": "r²SCAN+rVV10", "program": "dft", "energy_above_hull_meV_per_atom": 0, "magnetic_order": "none"}, "notes_on_the_results": {"notes": ["Of the 3.58 that the ions add to the mean permittivity, 0.78 comes from the vibration at 95 cm⁻¹ (kinetic energy 55% As and 44% Rb), 0.52 from that at 85 cm⁻¹ (63% Rb and 35% As) and 0.49 from that at 67 cm⁻¹ (84% Rb and 16% As). The lowest vibration that adds 0.1 or more is at 51 cm⁻¹ (87% Rb and 13% As), and adds 0.17. The polar vibrations' mean frequency, weighted by what each adds and taken over inverse squares, is 78 cm⁻¹.", "The lowest optical vibration's kinetic energy is 71% Rb and 29% As, and the highest one's 93% B.", "The structure's symmetry forbids piezoelectricity."]}, "run_times": {"this_property": ["r²SCAN+rVV10 finite-difference Γ-point phonons with their ground state (12 atoms, 45 k-points): 81 s on 16 vCPUs (AMD EPYC).", "r²SCAN DFPT permittivity and Born charges with their ground state (12 atoms, 45 k-points, further k-points of its own for the field's response): 32 s on 16 vCPUs (AMD EPYC).", "Together these used 30 vCPU-minutes."]}}